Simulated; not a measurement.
{"formula": "SrCu2Sb2O4Se2", "space_group": "I4/mmm", "property": "optical response and colour of a metal", "method": {"name": "r²SCAN+rVV10", "program": "dft", "known_error": "In our tests on 21 metals, its reflectance near 633 nm missed the measured one by 4 percentage points in the median, but by 19 to 28 in copper, TiN and AuAl₂, and in an earlier test by 38 in VN."}, "notes": ["The spectrum is that of independent particles, without local fields or spin–orbit coupling. The free electrons' damping isn't calculated, but taken as 0.1 eV. The transitions between bands are smeared by 0.1 eV, and their lifetimes, which would smooth peaks and dips, are left out.", "A reflectance is a flat surface's at normal incidence, and the colour is that of its mirror reflection in daylight. They and ε are means over polarisations. The film is free-standing and has that mean ε, and the sunlight is AM1.5G. The sphere is far smaller than the wavelength, and a value for a range is a mean over photon energy. The dip is the lowest clear local minimum from 390 to 750 nm, and its place is only rough.", "Local fields would change ε most for light polarised perpendicular to its layers.", "The lowest plasmon is taken as the first energy at which ε₁ rises through zero with an ε₂ under 2, or under 5 if that zero is sharp. The strongest peak of energy loss can lie far higher."], "structure": {"cell": {"a": 3.765, "c": 26.177}, "sites": [["Sr", "2a", 0, 0, 0], ["Cu", "4d", 0, 0.5, 0.25], ["Sb", "4e", 0, 0, 0.4018], ["O", "8g", 0, 0.5, 0.064], ["Se", "4e", 0, 0, 0.1919]], "relaxed_in": "r²SCAN+rVV10", "starting_structure": "a calculated one from the Alexandria database"}, "values": {"unscreened_plasma_energy_of_free_electrons_eV": 2.75, "least_unscreened_plasma_energy_over_polarisations_eV": 0.43, "polarisation_of_plasmon_and_onset": "across c", "lowest_plasmon_eV": 1.64, "interband_onset_eV": null, "width_of_clear_window_above_plasmon_eV": 0.0, "reflectance_percent": {"450 nm": 19, "550 nm": 14, "633 nm": 6, "650 nm": 6}, "permittivity_at_633_nm": {"ε1": 2.3, "ε2": 1.0}, "dip_in_reflectance": {"wavelength_nm": 650, "reflectance_percent": 6}, "interband_ε2": {"0.5 eV": 6.0, "0.75 eV": 10, "1 eV": 8.3, "1.25 eV": 6.5, "1.5 eV": 4.0, "2 eV": 0.88, "3 eV": 2.8, "5 eV": 5.1}, "colour_CIELAB": {"L*": 43, "a*": -10, "b*": -13, "C*": 16}, "sunlight_absorbed_by_an_opaque_piece_percent": 70, "daylight_through_a_10_nm_film_percent": 84, "width_of_hyperbolic_range_eV": 0.41, "absorption_of_a_small_sphere_in_water_um2_per_um3": {"400 to 700 nm": 8.7, "700 to 1350 nm": 21}, "mean_interband_ε2_from_800_to_2500_nm": 7.5}, "ground_state": {"method": "r²SCAN+rVV10", "program": "dft", "energy_above_hull_meV_per_atom": 105, "magnetic_order": "none"}, "notes_on_the_results": {"notes": ["The free electrons' plasma energy is 2.75 eV (3.3 across c and 0.4 along c). The plasmon is given for light polarised across c, where the crystal conducts best. That polarisation's ε₁ first rises through zero at 1.29 eV, but with an ε₂ of 5.3 that is too damped to count as a plasmon. The lowest zero that is sharp, or has little loss, is the plasmon at 1.64 eV. By axis, the lowest plasmons are: 1.64 eV (a zero at 1.29 eV is too damped) across c and 1.68 eV along c.", "Up to 8 eV, the mean ε₂ of the transitions between bands has local peaks of 11 at 0.8 eV, 3.2 at 2.8 eV and 8.1 at 5.4 eV. For light polarised across c, the ε₂ of the transitions between bands is already over 1 at 0.3 eV, the lowest energy that is looked at, so no onset is given. But it falls under 1 higher up. Counting only energies below 5 eV, it stays there longest from 1.93 eV, and that stretch ends at 2.25 eV. It is over 1 at the plasmon, so no clear window, in which it would stay under 1, opens there.", "Between 0.5 and 5 eV, a small sphere of it in water absorbs with its most prominent peak at 1.56 eV, where its cross-section for each volume is 42 μm² per μm³ and ε is −2.4 + 2.6i for the polarisation that absorbs most. The sphere's plasmon needs ε₁ near −3.5 and a small ε₂.", "From 0.3 eV, the lowest energy that is looked at, to 0.71 eV the crystal is hyperbolic: ε₁ is negative for one polarisation and positive for another, and in both larger in size than ε₂. The loss matters least at 0.48 eV, where ε is −41 + 14i across c and 20 + 9.7i along c. Its upper end is set by the positive ε₁, and just beyond it ε is 22 + 23i along c."]}, "run_times": {"this_property": ["r²SCAN+rVV10 single point with independent-particle optics (11 atoms, 324 k-points, 162-point k-mesh for the optics, 129 bands, k·p interpolation between the k-points): 1.8 min on 4 vCPUs (Intel Xeon)."]}}